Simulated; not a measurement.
{"step": "Ti(N(CH3)2)2(Cp)* → Ti(N(CH3)2)(Cp)* + N(CH3)2*", "abbreviations": {"Cp": "cyclopentadienyl, C5H5"}, "face": "C49-TiSi₂(021)", "about": "Part of a network of reactions for the thermal atomic layer deposition of TiSi2 on itself. The slab was cut from the crystal at rev-vdW-DF2's lattice (a = 3.537, b = 13.585, c = 3.572 Å), and is 8.6 Å thick, with its lowest 56% of atoms held and Si outermost. In rev-vdW-DF2 it had the lowest surface energy, by only 0.1%, of 34 endings of 9 low-index faces that aren't polar, each in its smallest cell, at chemical potentials midway between those of the film's equilibria with its two neighbouring solids. In rev-vdW-DF2's tests of this slab with Cl, CO and an adatom, a finer k-mesh than the energies' moved an energy of adsorption by up to 0.010 eV (0.7%), a wider cell (where the site was the same) by 0.01 eV (0.8%), and more held layers by 0.04 eV (3.3%), where the percentages are of those energies' mean size. By rev-vdW-DF2's static energies this ending would take up more Si even at the film's Si-poor limit, so a lone fragment here binds to a face that would probably be partly covered. The solid TiSi2 of a cycle's reactions is the usual form, against which this one's static energy is -0.015 eV an atom in rev-vdW-DF2. The film is taken to be this form of the crystal, though it may grow in another, or be amorphous.", "method": "Plane-wave PAW DFT in our DFT code. rev-vdW-DF2 made the structures and vibrations, from starts that learned potentials proposed, and r²SCAN+rVV10, optB88-vdW and RPBE are single points on those structures. optB88-vdW is close kin to rev-vdW-DF2, so their agreement shows little, and RPBE has no dispersion, so it binds large fragments too weakly. A star marks what is adsorbed. Each fragment is alone in its cell on a clean face, where a film that grows is crowded and rough. Energies are electronic, with no zero-point energy unless they say so. The slab is Ti42Si84, with its lowest 70 atoms held, in a cell of 1.90 nm² by 27.5 Å, with a dipole correction. Its k-mesh is 2×2 shifted for structures and 2×2 shifted for energies, which are extrapolated from a Gaussian smearing of 0.2 eV. Each energy had a search for lower electronic states. rev-vdW-DF2's also tested for a magnet, and the other methods have spin only where it found one. Wavenumbers are with the slab held still, so by the reduced mass the stretch of a bond to one of its atoms is too low, by up to about half where that atom is much the lighter. Reactants and products are each at their lowest found, and apart, from runs that aren't among those timed here. Atoms count as bonded within 1.22 times the sum of their covalent radii plus 0.1 Å, and hollows of different stacking aren't told apart.", "search": "The learned potential PET-MAD began 18 scans and 40 guesses with the bonds half made, and refined the lowest, which it also tried at 24 other places. Another learned potential climbed from 32 copies of the lowest tops. DFT tried 4 of the lowest paths, and a lower one may exist. Moves between sites and conformers are taken to be faster than the step. One calculator jumped between all these structures, which is the likely cause of any warning on its trajectory's energy.", "known_errors": ["Against 15 barriers of small molecules on Ru, Rh, Ir and NiAl, derived from measurements (three are those of functionals that match molecular beams, one of them RPBE), the mean absolute error was 0.41 eV (46% of the mean size) in rev-vdW-DF2, 0.50 (55%) in r²SCAN+rVV10, 0.35 (39%) in optB88-vdW and 0.16 (18%) in RPBE. On average rev-vdW-DF2 put the 7 from the gas 0.56 eV (77%) too low, the 5 splittings on the surface 0.29 eV (31%) too low and the 3 recombinations 0.28 eV (22%) too high. In rev-vdW-DF2, 29 differences between them of over 0.2 eV (0.87 on average) were 58% off, and 86% had the right sign. So rev-vdW-DF2 missed our pass mark (0.2 eV and 25%, with differences under 50% off and 85% right in sign). RPBE met it. Trends between faces are barely tested. No measured case had a halogen, a precursor or a large ligand, or was on Mo or a silicide.", "In all 26 whole reactions that were checked against tabulated enthalpies (of metal halides, carbonyls and RuO₄), all four methods put the way from the gaseous precursor to the film too far uphill, by a mean 1.6 to 1.9 eV a molecule (47% to 57% of the mean size). Their spread doesn't show this error, and how it's shared among the steps is unknown.", "A random 162 steps were searched again on PET-MAD alone, about three times as hard and from another seed. In rev-vdW-DF2 its top was over 0.1 eV lower (about 14% of a typical barrier) in 24, and that much higher in 11. Only 10 of the lower ones were converged saddles that lead to the products, and those were at most 0.5 eV lower.", "As a test of the program alone, VASP made r²SCAN+rVV10 single points on the same structures for 1099 steps of smaller fragments without spin. Its barriers differed from our DFT code's by a mean 0.004 eV (0.6% of their mean size), and by at most 0.03."], "outcome": "The top is a saddle that was converged on DFT's forces, with a negative curvature along its mode. DFT relaxations from its two sides gave the structures before and after it. Those could stop at 0.05 eV/Å, so either may be a shelf and no true minimum.", "top_above_the_reactants_eV": {"rev-vdW-DF2": 0.16, "r²SCAN+rVV10": 0.21, "optB88-vdW": 0.13, "RPBE": 0.04, "range": "0.17 eV, 126% of their mean size (0.08 eV without RPBE)"}, "reaction_energy_eV": {"rev-vdW-DF2": -0.89, "r²SCAN+rVV10": -0.89, "optB88-vdW": -0.83, "RPBE": -0.87, "range": "0.06 eV, 7% of their mean size (0.06 eV without RPBE)", "signs": "agree"}, "rates": {"about": "By transition-state theory, at kT/h over the highest in free energy of the top and the two sides, with no tunnelling, diffusion or count of equivalent paths. Where two fragments meet, a constant is per site, and is to be multiplied by both coverages. The adsorbate's atoms vibrate harmonically on a rigid slab, with imaginary modes and those under 50 cm⁻¹ raised to that, which understates the entropy of what is loosely bound.", "°C": [200, 300, 400], "forward": {"rev-vdW-DF2_zero_point_change_to_the_top_eV": -0.02, "rev-vdW-DF2_prefactor_over_the_top_at_300_°C_per_s": "3.0e+12", "log10_rate_constant_per_s": {"rev-vdW-DF2": [11.0, 11.2, 11.4], "r²SCAN+rVV10": [10.5, 10.8, 11.1], "optB88-vdW": [11.3, 11.5, 11.7], "RPBE": [12.3, 12.3, 12.4], "range": [1.8, 1.5, 1.3], "range_without_RPBE": [0.8, 0.7, 0.6]}}, "backward": {"rev-vdW-DF2_zero_point_change_to_the_top_eV": -0.01, "rev-vdW-DF2_prefactor_over_the_top_at_300_°C_per_s": "4.3e+12", "log10_rate_constant_per_s": {"rev-vdW-DF2": [1.5, 3.5, 4.9], "r²SCAN+rVV10": [1.0, 3.1, 4.5], "optB88-vdW": [2.5, 4.3, 5.6], "RPBE": [3.0, 4.7, 5.9], "range": [2.0, 1.6, 1.4], "range_without_RPBE": [1.5, 1.2, 1.1]}}}, "in_rev-vdW-DF2": {"apart": {"Ti(N(CH3)2)2(Cp)*": "Ti to 4 Si and 1 Ti; N to 1 Si (×2)", "Ti(N(CH3)2)(Cp)*": "Ti to 4 Si and 2 Ti; N to 1 Si", "N(CH3)2*": "N to 1 Si and 1 Ti"}, "along_the_path": {"before": {"eV_against_the_top_on_the_structures_mesh": 0.0, "parting_Ti1–N15_Å": 2.52, "bonded": "Ti to 3 Si and 1 Ti; N to 1 Si (×2)"}, "top": {"eV_against_the_top_on_the_structures_mesh": 0.0, "parting_Ti1–N15_Å": 2.63, "bonded": "Ti to 3 Si and 1 Ti; N to 1 Si (×2)"}, "after": {"eV_against_the_top_on_the_structures_mesh": -0.37, "parting_Ti1–N15_Å": 3.75, "bonded": "Ti to 4 Si and 2 Ti; N to 1 Si (×2)"}}, "at_the_top": {"bonds_to_the_slab_Å": {"Ti1–Si(s)": [2.72, 2.79, 3.09], "Ti1–Ti(s)": [3.12], "N6–Si(s)": [1.87], "N15–Si(s)": [1.81]}, "own_bonds_Å": {"Ti1–N6": 2.32, "C2–N6": 1.48, "N6–C7": 1.48, "C11–N15": 1.47, "N15–C16": 1.47, "Ti1–C20": 2.35, "Ti1–C22": 2.4, "C20–C22": 1.42, "Ti1–C24": 2.45, "C22–C24": 1.41, "Ti1–C26": 2.42, "C24–C26": 1.42, "Ti1–C28": 2.37, "C20–C28": 1.41, "C26–C28": 1.42}, "bader_charge_e": -0.46, "bader_charges_e": {"Ti1": 1.42, "C2": 0.27, "N6": -1.38, "C7": 0.3, "C11": 0.3, "N15": -1.37, "C16": 0.31, "C20": -0.14, "C22": -0.14, "C24": -0.12, "C26": -0.14, "C28": -0.14}, "work_function_eV": {"clean": 4.95, "with_it": 3.94}, "d_band_centre_of_the_bonded_atoms_when_clean_eV": 1.02, "largest_move_of_a_slab_atom_Å": 0.26, "wavenumbers_cm-1": "23 56 76 77 97 114 132 148 171 179 205 220 230 243 267 268 276 283 290 299 305 330 340 392 422 487 522 582 584 788 792 814 824 831 873 879 900 908 999 1003 1011 1019 1053 1057 1069 1071 1094 1108 1121 1128 1133 1188 1202 1247 1366 1368 1377 1379 1400 1403 1409 1418 1425 1426 1428 1433 1437 1441 1447 1450 2885 2889 2894 2909 2939 2948 2953 2979 2987 3006 3029 3038 3095 3134 3150 3157 3166", "structure_Å": "Ti1 0.00 0.00 1.52; C2 2.82 -1.07 2.21; H3 3.93 -1.07 2.22; H4 2.50 -1.93 1.61; H5 2.45 -1.17 3.25; N6 2.31 0.19 1.61; C7 2.94 1.32 2.33; H8 2.76 1.24 3.41; H9 4.03 1.30 2.17; H10 2.55 2.27 1.96; C11 -2.35 -2.61 2.54; H12 -3.10 -2.01 2.02; H13 -2.63 -3.67 2.42; H14 -2.36 -2.37 3.61; N15 -1.01 -2.39 1.96; C16 -0.05 -3.25 2.67; H17 -0.02 -2.97 3.74; H18 0.95 -3.15 2.24; H19 -0.35 -4.31 2.60; C20 -0.91 -0.05 3.69; H21 -0.97 -0.98 4.24; C22 -1.92 0.52 2.86; H23 -2.89 0.09 2.63; C24 -1.45 1.77 2.40; H25 -2.02 2.46 1.78; C26 -0.15 1.97 2.92; H27 0.48 2.85 2.73; C28 0.18 0.86 3.73; H29 1.09 0.71 4.30; Ti(s) -1.72 -0.09 -1.07; Si(s) 2.52 0.28 -0.25; Si(s) -0.23 1.98 -0.33; Si(s) -0.94 -2.24 0.16"}}, "notes": ["Whatever has over nine atoms other than H is in a wider cell than the rest. Each energy is taken against its own cell's clean slab."], "doubts": ["Some of these results are doubtful; see the notes after them."], "notes_on_the_results": {"doubts": ["On a rigid slab the saddle has no imaginary mode, so its lowest one is left out of the rates."]}, "run_times": ["a search for a fragment's poses with the learned potential PET-MAD (155 atoms): 1,596 s on 16 vCPUs (AMD EPYC).", "a search for a step's saddles with the learned potential PET-MAD (155 atoms): 994 s on 16 vCPUs (Intel Xeon).", "rev-vdW-DF2 search for a saddle and its ends in our DFT code, with the learned potential PET-MAD choosing the steps, 2 runs (155 atoms): 1,732 to 5,320 s each on 16 vCPUs (AMD EPYC, Intel Xeon).", "rev-vdW-DF2 relaxation of a slab in our DFT code (126 atoms): 64 s on 16 vCPUs (AMD EPYC).", "rev-vdW-DF2 single point on a slab in our DFT code, with a search for lower electronic states, 3 runs (126 to 155 atoms): 142 to 367 s each on 16 vCPUs (AMD EPYC, Intel Xeon).", "r²SCAN+rVV10 single point on a slab in our DFT code, with a search for lower electronic states, 2 runs (126 to 155 atoms): 216 to 318 s each on 16 vCPUs (AMD EPYC, Intel Xeon).", "optB88-vdW single point on a slab in our DFT code, with a search for lower electronic states, 2 runs (126 to 155 atoms): 140 to 183 s each on 16 vCPUs (Intel Xeon).", "RPBE single point on a slab in our DFT code, with a search for lower electronic states, 2 runs (126 to 155 atoms): 38 to 42 s each on 16 vCPUs (AMD EPYC).", "searches for saddles and their ends with a learned potential, and not DFT (155 atoms): 28 s on one shared H100.", "rev-vdW-DF2 force constants of an adsorbate by finite differences in our DFT code, 5 runs (155 atoms): 1,204 to 4,318 s each on 16 vCPUs (AMD EPYC, Intel Xeon)."]}